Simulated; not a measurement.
{"formula": "Sb2Se3", "space_group": "Pnma", "property": "a dopant's or impurity's charge states, levels and formation energy", "of": {"defect": "As on Sb's site", "site": ["Sb", "4c", 0.3552, 0.25, 0.9615]}, "series": ["Guests on Sb's site in Sb2Se3 (Pnma)", "As on Sb's site in different crystals"], "results": {"r²SCAN+rVV10": {"method": {"name": "r²SCAN+rVV10 supercell at one k-point, searched from several starting structures in PBEsol, corrected for its size, and set against HSE06's band edges, with the energies of the states that are stable or nearly so from a larger supercell of 120 atoms at four k-points", "program": "VASP 6.6.1 for the supercells and the alignment of the band edges, and our DFT code for the host's permittivities, gap in HSE06 and competing phases, with our own scripts for the search, the relaxations and the size correction", "known_error": "As it's run here, against 16 measured levels of s and p elements on a site (12 in Si or Ge), this method was 0.09 eV off on average, or 7% of the gap (34% at worst), where guessing mid-gap is 31% off. That passed our mark. It gave no value for 2 more. The tests of the method as it's run here weren't blind: the calculation, and our rules for which values count, were refined after results on those cases had been seen, though nothing was fitted to them. Formation energies were checked only for 8 interstitial 3d metals in Si, and were 0.43 eV (16%) from measured ones on average, and mostly too low.", "formation_energies": "They are VASP's, all shifted by under 0.01 eV, which is our DFT code's difference from it on single points at a charge of 0, each with its own elements. That is because VASP's PAW files here are lighter."}, "values": {"host_band_gap_in_HSE06_eV": 1.41, "stable_charges": [2, 0, -2], "further_charges_may_be_stable": true, "transition_levels": [{"charges": "+2/0", "above_valence_band_eV": 0.08, "below_conduction_band_eV": 1.33}, {"charges": "0/-2", "above_valence_band_eV": 1.36, "below_conduction_band_eV": 0.05}], "formation_energy_with_fermi_level_at_valence_band_top_eV": {"+2": -0.05, "0": 0.11, "-2": 2.84}, "formation_energy_with_fermi_level_in_mid_gap_eV": 0.11, "growth_for_these_energies": {"favours_the_defect": "most", "chemical_potentials_from_elements_at_0_K_eV": {"As": 0.0, "Sb": -0.38}, "in_equilibrium_with": ["solid As₂Se₃ from the Materials Project"]}}, "bader_charges": {"method": "Bader's partition of r²SCAN+rVV10's density in our DFT code, on VASP's structures and spins, in units of e. They are usually much smaller than formal charges.", "by_the_cell's_charge": {"+2": {"guest": 0.58, "atom_that_it_replaces": 1.0, "nearest_neighbours": [{"element": "Se", "count": 3, "mean_charge": -0.52, "in_the_perfect_crystal": -0.68}]}, "0": {"guest": 0.6, "atom_that_it_replaces": 1.0, "nearest_neighbours": [{"element": "Se", "count": 3, "mean_charge": -0.55, "in_the_perfect_crystal": -0.66}]}, "−2": {"guest": 0.28, "atom_that_it_replaces": 1.0, "nearest_neighbours": [{"element": "Sb", "count": 1, "mean_charge": 0.8, "in_the_perfect_crystal": 1.0}, {"element": "Se", "count": 3, "mean_charge": -0.61, "in_the_perfect_crystal": -0.68}]}}}, "second_code": {"method": "Our DFT code repeated the stable states in r²SCAN+rVV10 as single points on VASP's structures and spins, with its own PAW files and its own energies of the elements. It then searched each for a lower electronic state, with the spin free and the atoms held. The structures, the band edges, any change in a larger supercell and any hydrogen-like estimate are taken from the first calculation, so those aren't checked.", "levels_above_valence_band": {"(+2/0)": {"VASP_eV": 0.08, "dft_eV": 0.09, "difference_as_percent_of_the_gap": 0.5}}, "formation_energy_from_the_elements_in_mid_gap": {"VASP_eV": 0.49, "dft_eV": 0.49, "difference_as_percent": -0.8}, "search_by_charge": {"+2": "It found no state more than 0.05 eV lower.", "0": "It found no state more than 0.05 eV lower.", "−2": "It found no state more than 0.05 eV lower."}}}, "HSE06": {"method": {"name": "HSE06 supercell at one k-point, with the atoms relaxed from where r²SCAN+rVV10 left them after a search in PBEsol, and corrected for its size, with r²SCAN+rVV10's changes of energy in a larger supercell of 120 atoms at four k-points", "program": "Our DFT code, after the semilocal runs in VASP 6.6.1, with our own scripts for the search, the relaxations and the size correction", "known_error": "As it's run here, against 18 measured levels of s and p elements on a site (13 in Si or Ge), this method was 0.08 eV off on average, or 9% of the gap (36% at worst), and mostly too high, where guessing mid-gap is 32% off. That passed our mark. The tests of the method as it's run here weren't blind: the calculation, and our rules for which values count, were refined after results on those cases had been seen, though nothing was fitted to them."}, "values": {"host_band_gap_eV": 1.44, "stable_charges": null, "transition_levels": [{"charges": "+2/0", "above_valence_band_eV": null, "below_conduction_band_eV": null}, {"charges": "0/-2", "above_valence_band_eV": null, "below_conduction_band_eV": null}]}}, "DD-RSH-CAM": {"method": {"name": "DD-RSH-CAM supercell at one k-point, with the atoms relaxed from where r²SCAN+rVV10 left them after a search in PBEsol, and corrected for its size, with r²SCAN+rVV10's changes of energy in a larger supercell of 120 atoms at four k-points", "program": "Our DFT code, after the semilocal runs in VASP 6.6.1, with our own scripts for the search, the relaxations and the size correction", "known_error": "As it's run here, against 16 measured levels of s and p elements on a site (13 in Si or Ge), this method was 0.10 eV off on average, or 10% of the gap (42% at worst), and mostly too high, where guessing mid-gap is 31% off. That passed our mark. It gave no value for 2 more. The tests of the method as it's run here weren't blind: the calculation, and our rules for which values count, were refined after results on those cases had been seen, though nothing was fitted to them."}, "values": {"host_band_gap_eV": 1.37, "stable_charges": [2, 0], "further_charges_may_be_stable": true, "transition_levels": [{"charges": "+2/0", "above_valence_band_eV": 0.1, "below_conduction_band_eV": 1.27}]}}}, "agreement": "The functionals r²SCAN+rVV10 and DD-RSH-CAM agree that this defect can turn positive (a donor level), but not on whether it can also turn negative (an acceptor level): in r²SCAN+rVV10 it is stable at a charge of +2, 0 and −2; in DD-RSH-CAM at +2 and 0. A level counts here however deep it is, and needn't dope the crystal. Further charges may be stable in each. The defect has no settled list of charges in HSE06. The one level that can be compared is (+2/0): r²SCAN+rVV10 and DD-RSH-CAM put it 6% and 7% of the way up their gaps, and differ by 1% of the gap. Levels that aren't settled in HSE06 are left out of this comparison, and may differ more. These results aren't independent: the hybrids start from r²SCAN+rVV10's structures and spins, or from each other's, and try no other charge, and r²SCAN+rVV10 takes HSE06's band edges.", "formation_energy_from_the_elements_in_mid_gap": {"about": "The guest comes from its element at 0 K, and any atom that it replaces returns to its own, so no compound limits their chemical potentials. The Fermi level is in the middle of HSE06's gap, and each method has its own lowest charge there. The elements have r²SCAN's structures and magnetic orders in each method, but for weak moments and moves worth under 0.05 eV, and any change that r²SCAN found in a larger supercell is added in each. Unless it's noted otherwise, the r²SCAN and rev-vdW-DF2 values are VASP's, shifted by our DFT code's difference from it on single points in r²SCAN. The HSE06 value comes from the same code and supercells as its levels, with no dispersion forces. The rev-vdW-DF2 value comes from single points in VASP on r²SCAN's structures and spins, at each charge within 0.5 eV of the lowest in r²SCAN. HSE06's and rev-vdW-DF2's formation energies haven't been checked against measurements.", "r²SCAN+rVV10": {"program": "VASP, shifted towards our DFT code", "charge": 0, "energy_eV": 0.49}, "HSE06": {"program": "our DFT code", "charge": 0, "energy_eV": 0.44, "by_charge_with_fermi_level_at_valence_band_top_eV": {"0": 0.44}}, "rev-vdW-DF2": {"program": "VASP, shifted towards our DFT code", "charge": 0, "energy_eV": 0.39}, "agreement": {"on_the_sign": "they agree", "spread_eV": 0.1, "spread_as_percent_of_the_mean_size": 23}}, "explaining_quantities": {"about": "These are for the first supercell, and the charges that came out stable, except those whose energy is only an estimate. Each functional relaxes from the last one's structure, and stops once it's predicted to gain under 8 meV more (16 in r²SCAN, after its first step), so distances may be a few hundredths of an Å off its own minimum, or still the last one's. One k-point can split bonds that should be equal, by as much as 6% for a soft centre in a narrow gap, and so a splitting of that size doesn't show a real distortion. A guest's move off its site may be false too. Orbitals are Kohn–Sham ones at the supercell's one k-point, which misses the band edges, and count from that functional's own valence-band top with no correction for the cell's charge, so they aren't transition levels. The nearest atoms needn't all be bonded.", "host_band_edges_on_r²SCAN+rVV10's_structure_with_the_mean_potentials_aligned": {"r²SCAN+rVV10": {"valence_band_top_eV": 0.0, "conduction_band_bottom_eV": 1.09}, "HSE06": {"valence_band_top_eV": -0.21, "conduction_band_bottom_eV": 1.21}}, "host_static_permittivity_in_r²SCAN_principal_values": [12.8, 101.4, 108.6], "r²SCAN+rVV10": {"moments_and_shares": "within VASP's atomic spheres", "nearest_atoms_of_the_replaced_atom_Å": {"Se": [2.6, 2.8, 2.81, 2.99, 3.01]}, "by_charge": {"+2": {"nearest_atoms_Å": {"Se": [2.39, 2.5, 2.56, 3.05, 3.62]}, "guest_off_its_site_Å": 0.43, "largest_move_of_a_host_atom_Å": 0.92, "the_cell's_moment_μB": 0, "highest_filled_orbital": {"eV": -0.02, "percent_on_the_guest": 0}, "lowest_empty_orbital": {"eV": 1.14, "percent_on_the_guest": 7}}, "0": {"no_atom_moved_in_this_functional": true, "nearest_atoms_Å": {"Se": [2.4, 2.57, 2.61, 2.96, 3.03]}, "guest_off_its_site_Å": 0.28, "largest_move_of_a_host_atom_Å": 0.18, "the_cell's_moment_μB": 0, "highest_filled_orbital": {"eV": -0.11, "percent_on_the_guest": 0}, "lowest_empty_orbital": {"eV": 1.36, "percent_on_the_guest": 1}}, "-2": {"nearest_atoms_Å": {"Se": [2.41, 2.69, 2.89, 3.27], "Sb": [2.82]}, "guest_off_its_site_Å": 0.86, "largest_move_of_a_host_atom_Å": 0.7, "the_cell's_moment_μB": 0, "highest_filled_orbital": {"eV": 0.23, "percent_on_the_guest": 13}, "lowest_empty_orbital": {"eV": 1.31, "percent_on_the_guest": 2}}}}, "HSE06": {"moments_and_shares": "Hirshfeld's and Voronoi's, in our DFT code", "nearest_atoms_of_the_replaced_atom_Å": {"Se": [2.58, 2.79, 2.8, 2.97, 2.99]}, "by_charge": {"+2": {"is_settled": false, "nearest_atoms_Å": {"Se": [2.37, 2.47, 2.53, 3.06, 3.61]}, "guest_off_its_site_Å": 0.44, "largest_move_of_a_host_atom_Å": 0.92, "the_cell's_moment_μB": 0, "highest_filled_orbital": {"eV": -0.01, "percent_on_the_guest": 0}, "lowest_empty_orbital": {"eV": 1.64, "percent_on_the_guest": 6}}, "0": {"is_settled": false, "nearest_atoms_Å": {"Se": [2.38, 2.55, 2.59, 2.96, 3.03]}, "guest_off_its_site_Å": 0.27, "largest_move_of_a_host_atom_Å": 0.17, "the_cell's_moment_μB": 0, "highest_filled_orbital": {"eV": -0.12, "percent_on_the_guest": 0}, "lowest_empty_orbital": {"eV": 1.77, "percent_on_the_guest": 1}}, "-2": {"is_settled": false, "nearest_atoms_Å": {"Se": [2.38, 2.66, 2.88, 3.26], "Sb": [2.78]}, "guest_off_its_site_Å": 0.85, "largest_move_of_a_host_atom_Å": 0.69, "the_cell's_moment_μB": 0, "highest_filled_orbital": {"eV": 0.22, "percent_on_the_guest": 12}, "lowest_empty_orbital": {"eV": 1.77, "percent_on_the_guest": 2}}}}, "DD-RSH-CAM": {"moments_and_shares": "Hirshfeld's and Voronoi's, in our DFT code", "nearest_atoms_of_the_replaced_atom_Å": {"Se": [2.58, 2.79, 2.8, 2.98, 3.0]}, "by_charge": {"+2": {"nearest_atoms_Å": {"Se": [2.38, 2.48, 2.54, 3.06, 3.61]}, "guest_off_its_site_Å": 0.44, "largest_move_of_a_host_atom_Å": 0.93, "the_cell's_moment_μB": 0, "highest_filled_orbital": {"eV": -0.02, "percent_on_the_guest": 0}, "lowest_empty_orbital": {"eV": 1.55, "percent_on_the_guest": 6}}, "0": {"nearest_atoms_Å": {"Se": [2.38, 2.56, 2.59, 2.96, 3.03]}, "guest_off_its_site_Å": 0.26, "largest_move_of_a_host_atom_Å": 0.17, "the_cell's_moment_μB": 0, "highest_filled_orbital": {"eV": -0.12, "percent_on_the_guest": 0}, "lowest_empty_orbital": {"eV": 1.69, "percent_on_the_guest": 1}}}}}, "structure": {"host": {"relaxed_in": "r²SCAN+rVV10", "relaxed_by": "our DFT code", "cell": {"a": 12.011, "b": 3.989, "c": 11.609}, "sites": [["Sb", "4c", 0.0304, 0.25, 0.171], ["Sb", "4c", 0.3552, 0.25, 0.9615], ["Se", "4c", 0.0531, 0.25, 0.6286], ["Se", "4c", 0.2104, 0.25, 0.3061], ["Se", "4c", 0.3721, 0.25, 0.5542]], "starting_structure": "a measured one from the Crystallography Open Database"}, "defect_in_r²SCAN+rVV10": {"supercell_vectors_Å": [[0.0, 0.0, -11.609], [0.0, -11.966, 0.0], [-12.011, 0.0, 0.0]], "the_16_nearest_atoms_from_the_guest_by_charge_Å": {"+2": [["Se", 2.13, -0.26, -1.06], ["Se", 0.74, 1.6, 1.77], ["Se", -0.98, 1.62, -1.72], ["Se", 0.81, -2.2, 1.95], ["Se", -3.0, 1.72, 1.07], ["Sb", -0.35, 3.67, 0.01], ["Se", -2.94, -2.26, 0.98], ["Sb", 3.31, 1.8, 1.0], ["Se", -1.11, -2.9, -2.46], ["Sb", 1.19, 1.71, -3.4], ["Sb", 3.22, -2.18, 0.94], ["Sb", 1.38, -2.14, -3.5], ["Sb", -0.28, -4.34, -0.06], ["Se", 2.08, 3.73, -1.02], ["Se", -2.07, -0.26, 4.02], ["Sb", 1.73, -0.19, 4.31]], "0": [["Se", 2.23, 0.03, -0.9], ["Se", -0.91, -1.84, -1.55], ["Se", -0.9, 1.89, -1.55], ["Se", 0.91, -1.9, 2.07], ["Se", 0.91, 1.98, 2.1], ["Se", -2.92, 2.0, 1.26], ["Se", -2.93, -2.01, 1.26], ["Sb", -0.19, -3.92, 0.25], ["Sb", -0.19, 3.94, 0.24], ["Sb", 1.21, 2.0, -3.22], ["Sb", 1.2, -1.99, -3.23], ["Sb", 3.31, -1.95, 1.09], ["Sb", 3.31, 2.05, 1.09], ["Se", 0.03, 0.0, -4.57], ["Se", 2.17, -3.96, -0.86], ["Se", -1.95, 0.03, 4.19]], "-2": [["Se", 1.79, -0.53, -1.51], ["Se", -1.41, 1.68, -1.55], ["Sb", 2.15, 1.54, 0.98], ["Se", 0.34, -2.13, 1.92], ["Se", 0.14, 1.99, 2.59], ["Se", -1.68, -2.26, -1.7], ["Sb", 0.61, 1.72, -3.33], ["Sb", 2.78, -2.36, 1.12], ["Sb", 0.49, -2.3, -3.16], ["Sb", -0.87, 3.84, 0.08], ["Se", -3.54, 1.74, 1.2], ["Se", 1.56, 3.73, -0.82], ["Sb", -0.81, -4.08, 0.04], ["Se", -3.54, -2.27, 1.22], ["Se", 3.44, -0.29, 2.83], ["Se", -0.62, -0.25, -4.59]]}}}, "notes": {"on all the methods": ["Charges from +2 to −2 were calculated, in a supercell of 60 atoms whose images lie 11.6 Å apart. There, at one mean-value k-point, away from Γ, VASP relaxed 94 defect structures with PBEsol, and then, with r²SCAN+rVV10, the best at each charge that the defect held. A relaxation stops, often at its first step in the second functional, once it is predicted to gain under 4 meV more in the first or 8 meV in the second (16 after its first step), and that gain is counted. One that runs out of steps may have up to 50 meV left. The size correction (after Kumagai and Oba) uses a static permittivity of 13 to 109 by axis. Of the structures in PBEsol, 28 began from random distortions on the reported site, at charges of +2, 0 and −2, and 20 of these came to no usable end. Where PBEsol left other forms near the best there, the lowest few were relaxed in r²SCAN+rVV10 too. Last, two in PBEsol began from the best structure of a nearby charge. That stage, with its finds carried to nearby charges, lowered the first supercell's own state by 0.44 eV at +2 and 0.50 eV at −2. Each of two sites of Sb had its own search through the charges. The numbers here are for the site Sb2, on which the defect costs least in r²SCAN+rVV10, to within 0.1 eV, in mid-gap.", "That near the valence-band top, and at so high a charge, (+2/0) may not lie in the gap at all, given the error of the correction for the cell's size.", "The levels on the other site are only for information, and are from r²SCAN+rVV10's energies in the first supercell, counted from HSE06's valence-band top. On Sb1 it costs as much in mid-gap, and has (+2/0) at 0.16 eV.", "An electron that might trap itself beside it wasn't sought.", "Only the nearest neighbours are listed, so longer bonds may be left out.", "An element's sites are numbered in the order in which the structure lists them.", "Every value leaves out spin–orbit coupling, which in r²SCAN+rVV10 narrows the host's gap by 0.09 eV (8%).", "The host was relaxed with its symmetry kept. On a coarser k-mesh that both codes took, VASP's gap with the supercell's PAW files differs from our DFT code's in HSE06 by −0.030 eV (−2.1%), and in DD-RSH-CAM by −0.054 eV (−4.0%). The conduction-band bottom is set by our DFT code's gap, so depths below it from VASP's cells would change by as much against VASP's own.", "DD-RSH-CAM's share of exact exchange comes from the electronic permittivity in r²SCAN, and wasn't made self-consistent. Fitted to the screening in the random-phase approximation on r²SCAN's bands, its inverse range is 1.19 Å⁻¹.", "The search can still miss a lower structure. In 91 settled defects of a random sample, twelve further random starting structures at each charge that they held lowered the least energy at some Fermi level by over 0.1 eV in 11, in r²SCAN's first supercell. The median of those falls was 0.4 eV (17% of the gap), and the largest 1.9 eV. Counting unstable charges too, 27 of 424 states fell by over 0.1 eV. This record's values include no such further random structures.", "At a charge of +2, the stage with random starts replaced the search's earlier state, for a gain of under 0.5 eV. That earlier state didn't go on to any larger supercell or hybrid, where it could be the lower. ", "To scale any error here, 0.1 eV is 7.1% of this crystal's gap in HSE06. The tests and other runs of ours that the methods' notes cite mostly used earlier builds of the programs."], "on r²SCAN+rVV10": ["Aligned by the mean electrostatic potential, HSE06's valence-band top lies 0.21 eV below r²SCAN+rVV10's, and its conduction-band bottom 0.12 eV above r²SCAN+rVV10's, whose gap is 1.09 eV with the supercell's settings. Unless it is said below, a deep level stays put while those edges move, so its depth changes by that edge's shift.", "With r²SCAN+rVV10, VASP also relaxed the states that are stable or nearly so in a larger supercell, of 120 atoms whose images lie 16.7 Å apart, and corrected them likewise. That changed their energies by −0.02 eV at +2, −0.01 eV at 0 and +0.15 eV at −2. In that cell they and the perfect crystal were last relaxed with four k-points in place of one, which by itself changed their energies by up to 0.02 eV. The results include those changes, while the structures are the first cell's. Any other charge takes the change of the nearest one that was repeated. Counting from the valence-band top, the first cell alone gave (+2/0) at 0.08 eV; (0/−2) unsettled at 1.28 eV.", "The level (+2/0) takes more than one electron at once, and there the charge +1 lies at most 0.08 eV higher (which is what a free hole adds to the charge of 0), so the size of any negative U isn't known. The level (0/−2) is where those two charges cross, but the charge −1 may be stable between them, since its hole might trap itself in so polar a crystal, and no distortion that would trap it was calculated. The charge of 0 may not be stable at all, since the state at a charge of −1 may lie lower.", "At a charge of 0, it has 5 Se at 2.40 to 3.03 Å, where Sb had 5 Se at 2.60 to 2.99 Å, and lies 0.3 Å off the site. At a charge of +2, it has 4 Se at 2.39 to 3.05 Å, where Sb had 5 Se at 2.60 to 2.99 Å (of which 1 Se is now 3.96 Å away), and lies 0.4 Å off the site, and one Se atom has moved 0.9 Å away from the defect's site, and two Se have formed a bond of 2.41 Å. At a charge of −2, it has 3 Se at 2.41 to 2.89 Å and 1 Sb at 2.82 Å, where Sb had 5 Se at 2.60 to 2.99 Å (of which 2 Se are now 3.28 Å away), and lies 0.9 Å off the site, and 2 Se atoms have moved 0.6 to 0.7 Å away from the defect's site.", "These further numbers aren't settled. With a calculated band mass of 0.64 free-electron masses, a hydrogen-like model would bind the hole at a charge of −1 by roughly 0.013 eV.", "With the Fermi level less than 0.03 eV above the valence-band top its energy is below zero, so it would form until it had pushed the Fermi level back.", "The level (+2/0) lies inside r²SCAN's own valence band, and would leave the gap if it moved with that edge to HSE06's. The level (0/−2) lies inside r²SCAN's own conduction band, and would leave the gap if it moved with that edge to HSE06's. The level (0/−2) lies so near the conduction-band bottom that the charge −2 may not be stable.", "The chemical potentials rest on energies at 0 K in r²SCAN+rVV10, by our DFT code, of the elements, the host and any competing phases, each relaxed within its symmetry and searched for lower magnetic states in small cells. Those phases were picked from lists of known and predicted crystals by earlier calculations and learned potentials' estimates, so one may have been missed. Unmeasured cells that seem to be only the host with a little of the guest weren't counted.", "The formation energy depends only on the difference between the two chemical potentials, and other pairs may give the same."], "on HSE06": ["Our DFT code then relaxed the perfect cell and three of the defect's structures in HSE06, on the same lattice but without dispersion forces. The perfect cell's atoms moved by up to 0.03 Å, which gained 0.14 eV, and the defect's structures were given the same moves beforehand. The valence-band top and the gap of 1.44 eV are HSE06's by our DFT code for the crystal's own cell, whose atoms were relaxed likewise, but on a k-mesh and with its symmetry kept. That widened the gap by 0.03 eV.", "At each structure's end our DFT code searched for a lower electronic state, with the net spin free. The atoms were held in that search, so it can miss a state that is lower only once they have moved. For the states that count it found none more than 0.03 eV lower.", "With r²SCAN+rVV10, VASP also relaxed the states that are stable or nearly so in a larger supercell, of 120 atoms whose images lie 16.7 Å apart, and corrected them likewise. That changed their energies by −0.02 eV at +2, −0.01 eV at 0 and +0.15 eV at −2. In that cell they and the perfect crystal were last relaxed with four k-points in place of one, which by itself changed their energies by up to 0.02 eV. HSE06 wasn't run in that cell, and its energies at those charges are given the same changes. Any other charge takes the change of the nearest one that was repeated.", "As the Fermi level rises through the gap, the defect's charge seems to go from +2 to 0, then −2. (+2/0) isn't settled, and came out 0.14 eV above the valence-band top and 1.31 eV below the conduction-band bottom. It takes more than one electron at once, and there the charge +1 lies at most 0.14 eV higher (which is what a free hole adds to the charge of 0), so the size of any negative U isn't known. (0/−2) isn't settled: at a charge of −1, its hole might trap itself in so polar a crystal, and no distortion that would trap it was calculated. Whatever that state's energy, the charges 0 and −2 cross 1.40 eV above the valence-band top and 0.04 eV below the conduction-band bottom. The charge of 0 may not be stable at all, since the state at a charge of −1 may lie lower.", "Counting from the valence-band top, the study from r²SCAN+rVV10's energies, in HSE06's gap of 1.41 eV on r²SCAN's structure, has (+2/0) at 0.08 eV; (0/−2) unsettled at 1.36 eV.", "At a charge of 0, it has 5 Se at 2.38 to 3.03 Å, where Sb had 5 Se at 2.57 to 2.98 Å, and lies 0.3 Å off the site. At a charge of +2, it has 4 Se at 2.37 to 3.06 Å, where Sb had 5 Se at 2.57 to 2.98 Å (of which 1 Se is now 3.98 Å away), and lies 0.4 Å off the site, and one Se atom has moved 0.9 Å away from the defect's site, and two Se have formed a bond of 2.38 Å. At a charge of −2, it has 3 Se at 2.38 to 2.88 Å and 1 Sb at 2.78 Å, where Sb had 5 Se at 2.57 to 2.98 Å (of which 2 Se are now 3.26 to 3.29 Å away), and lies 0.8 Å off the site.", "The defect's own relaxation in HSE06 gained 0.03 eV at +2, 0.01 eV at 0 and 0.04 eV at −2."], "on DD-RSH-CAM": ["Our DFT code then relaxed the perfect cell and three of the defect's structures in DD-RSH-CAM, on the same lattice but without dispersion forces. The perfect cell's atoms moved by up to 0.03 Å, which gained 0.07 eV, and the defect's structures were given the same moves beforehand. The valence-band top and the gap of 1.37 eV are DD-RSH-CAM's by our DFT code for the crystal's own cell, whose atoms were relaxed likewise, but on a k-mesh and with its symmetry kept. That widened the gap by 0.02 eV. DD-RSH-CAM's share of exact exchange falls from 100% at short range to 7% at long range, which is the inverse of the crystal's electronic permittivity, and is half way between at 0.4 Å.", "At each structure's end our DFT code searched for a lower electronic state, with the net spin free. The atoms were held in that search, so it can miss a state that is lower only once they have moved. For the states that count it found none more than 0.03 eV lower.", "With r²SCAN+rVV10, VASP also relaxed the states that are stable or nearly so in a larger supercell, of 120 atoms whose images lie 16.7 Å apart, and corrected them likewise. That changed their energies by −0.02 eV at +2, −0.01 eV at 0 and +0.15 eV at −2. In that cell they and the perfect crystal were last relaxed with four k-points in place of one, which by itself changed their energies by up to 0.02 eV. DD-RSH-CAM wasn't run in that cell, and its energies at those charges are given the same changes. Any other charge takes the change of the nearest one that was repeated.", "As the Fermi level rises through the gap, the defect's charge goes from +2 to 0. (+2/0) lies 0.10 eV above the valence-band top and 1.27 eV below the conduction-band bottom. It takes more than one electron at once, and there the charge +1 lies at most 0.10 eV higher (which is what a free hole adds to the charge of 0), so the size of any negative U isn't known. No negative state was found to be stable in the gap (though −2 misses by only 0.01 eV).", "Counting from the valence-band top, the study from r²SCAN+rVV10's energies, in HSE06's gap of 1.4 eV, has (+2/0) at 0.08 eV; (0/−2) unsettled at 1.36 eV. That puts (+2/0) 1.33 eV below HSE06's conduction-band bottom.", "At a charge of 0, it has 5 Se at 2.38 to 3.03 Å, where Sb had 5 Se at 2.57 to 2.98 Å, and lies 0.3 Å off the site. At a charge of +2, it has 4 Se at 2.38 to 3.06 Å, where Sb had 5 Se at 2.57 to 2.98 Å (of which 1 Se is now 3.98 Å away), and lies 0.4 Å off the site, and one Se atom has moved 0.9 Å away from the defect's site, and two Se have formed a bond of 2.38 Å.", "At a charge of −2 it can rearrange, but the best such structure that was found misses being stable by 0.01 eV where it comes nearest: it has 3 Se at 2.39 to 2.88 Å and 1 Sb at 2.80 Å, where Sb had 5 Se at 2.57 to 2.98 Å (of which 2 Se are now 3.27 Å away), and lies 0.8 Å off the site.", "The defect's own relaxation in DD-RSH-CAM gained 0.03 eV at +2, 0.01 eV at 0 and 0.02 eV at −2."]}, "run_times": ["HSE06 single point, with a search for lower states, in our DFT code (60 atoms): 223 s on 8 vCPUs (AMD EPYC).", "HSE06 relaxation, with a search for lower states, in our DFT code, 4 runs (60 atoms): 258 to 937 s each on 8 vCPUs (AMD EPYC, Intel Xeon).", "HSE06 band edges of the host in our DFT code (20 atoms): 21 s on 16 vCPUs (AMD EPYC).", "HSE06 relaxation of the host's own cell in our DFT code (20 atoms): 90 s on 8 vCPUs (AMD EPYC).", "HSE06 band edges of the host in our DFT code (20 atoms): 42 s on 8 vCPUs (Intel Xeon).", "DD-RSH-CAM single point, with a search for lower states, in our DFT code (60 atoms): 271 s on 8 vCPUs (AMD EPYC).", "DD-RSH-CAM relaxation, with a search for lower states, in our DFT code, 4 runs (60 atoms): 269 to 891 s each on 8 vCPUs (AMD EPYC, Intel Xeon).", "DD-RSH-CAM band edges of the host in our DFT code (20 atoms): 33 s on 16 vCPUs (AMD EPYC).", "DD-RSH-CAM relaxation of the host's own cell in our DFT code (20 atoms): 147 s on 8 vCPUs (AMD EPYC).", "DD-RSH-CAM band edges of the host in our DFT code (20 atoms): 92 s on 8 vCPUs (AMD EPYC).", "HSE06 single point of a reference in our DFT code, 2 runs (2 atoms): 18 to 28 s each on 8 vCPUs (AMD EPYC).", "r²SCAN+rVV10 single point, with a search for lower states, in our DFT code, 4 runs (60 atoms): 104 to 203 s each on 8 vCPUs (Intel Xeon).", "r²SCAN+rVV10 single point of a reference in our DFT code, 2 runs (2 atoms): 7 to 10 s each on 8 vCPUs (AMD EPYC, Intel Xeon)."]}